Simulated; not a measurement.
{"formula": "Ba2Ru2As2N", "space_group": "C2/m", "property": "optical response and colour of a metal", "method": {"name": "r²SCAN", "program": "dft", "known_error": "In our tests on 21 metals, its reflectance near 633 nm missed the measured one by 4 percentage points in the median, but by 19 to 28 in copper, TiN and AuAl₂, and in an earlier test by 38 in VN."}, "notes": ["The spectrum is that of independent particles, without local fields or spin–orbit coupling. The free electrons' damping isn't calculated, but taken as 0.1 eV. The transitions between bands are smeared by 0.1 eV, and their lifetimes, which would smooth peaks and dips, are left out.", "A reflectance is a flat surface's at normal incidence, and the colour is that of its mirror reflection in daylight. They and ε are means over polarisations. The film is free-standing and has that mean ε, and the sunlight is AM1.5G. The sphere is far smaller than the wavelength, and a value for a range is a mean over photon energy.", "The lowest plasmon is taken as the first energy at which ε₁ rises through zero with an ε₂ under 2, or under 5 if that zero is sharp. The strongest peak of energy loss can lie far higher. Over 8 eV ε₁ often grazes zero, so the plasmon can be many eV wide, and another zero could have counted. Its energy hasn't been tested against measurement."], "values": {"unscreened_plasma_energy_of_free_electrons_eV": 2.44, "least_unscreened_plasma_energy_over_polarisations_eV": 1.4, "polarisation_of_plasmon_and_onset": "in the direction in which the crystal conducts best", "lowest_plasmon_eV": 12.11, "interband_onset_eV": null, "reflectance_percent": {"450 nm": 40, "550 nm": 43, "633 nm": 43, "650 nm": 43}, "permittivity_at_633_nm": {"ε1": 1.6, "ε2": 12}, "interband_ε2": {"0.5 eV": 38, "0.75 eV": 20, "1 eV": 21, "1.25 eV": 20, "1.5 eV": 16, "2 eV": 11, "3 eV": 10, "5 eV": 5.4}, "colour_CIELAB": {"L*": 71, "a*": -1, "b*": 2, "C*": 3}, "sunlight_absorbed_by_an_opaque_piece_percent": 54, "daylight_through_a_10_nm_film_percent": 37, "width_of_hyperbolic_range_eV": 0.0, "absorption_of_a_small_sphere_in_water_um2_per_um3": {"400 to 700 nm": 16, "700 to 1350 nm": 6.9}, "mean_interband_ε2_from_800_to_2500_nm": 21}, "structure": {"cell": {"a": 11.68, "b": 4.117, "c": 7.616, "beta": 123.3}, "sites": [["Ba", "4i", 0.4401, 0, 0.6852], ["Ru", "4i", 0.1785, 0, 0.057], ["As", "4i", 0.1962, 0, 0.7532], ["N", "2a", 0, 0, 0]], "relaxed_in": "r²SCAN", "starting_structure": "a calculated one from the Alexandria database"}, "ground_state": {"method": "r²SCAN", "program": "dft", "energy_above_hull_meV_per_atom": 18, "magnetic_order": "none"}, "notes_on_the_results": {"notes": ["The free electrons' plasma energy is 2.44 eV (2.9 along b, 2.7 nearly perpendicular to the bc plane and 1.4 at 3° from c). The plasmon is given for light polarised in the direction in which the crystal conducts best. That polarisation's ε₁ first rises through zero at 1.16 eV, but with an ε₂ of 10 that is too damped to count as a plasmon. The lowest zero that is sharp, or has little loss, is the plasmon at 12.11 eV.", "For light polarised in the direction in which the crystal conducts best, the ε₂ of the transitions between bands is already over 1 at 0.3 eV, the lowest energy that is looked at, so no onset is given. A clear window, in which it stays under 1 just above the plasmon, is looked for only where the plasmon lies under 5 eV.", "At 633 nm, by axis, ε is −7.0 + 18i at 5° from a, 4.6 + 13i along b and 7.1 + 5.4i nearly perpendicular to the ab plane. Depending on the polarisation, the reflectance runs from 27 to 61%, a contrast of 33 points by the unrounded values.", "Between 0.5 and 5 eV, a small sphere of it in water absorbs with its most prominent peak at 3.64 eV, where its cross-section for each volume is 44 μm² per μm³ and ε is −3.1 + 5.0i for the polarisation that absorbs most. By 5 eV that cross-section has risen further, to 57. The sphere's plasmon needs ε₁ near −3.5 and a small ε₂.", "From 0.35 eV to 4.90 eV, ε₁ is negative for one polarisation and positive for another, and that is the widest of several such stretches. But to count as hyperbolic it has to be larger in size than ε₂ in both, and no such range is 0.05 eV wide. Within that stretch it comes nearest at 0.72 eV, where ε is −23 + 27i along b and 18 + 22i at 24° from a."]}, "run_times": {"this_property": ["r²SCAN single point with independent-particle optics (7 atoms, 432 k-points, 216-point k-mesh for the optics, 108 bands, k·p interpolation between the k-points): 74 s on 4 vCPUs (AMD EPYC)."]}}